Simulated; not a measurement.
{"formula": "KLiCdS2", "space_group": "C2/m", "property": "effective masses", "method": {"name": "r²SCAN+rVV10 without spin–orbit coupling or phonons, as the bare bands' conductivity masses, averaged over each edge's carriers at 300 K", "program": "The DFT code and BoltzTraP2 26.3.1", "known_error": "In our tests against HSE06 with spin–orbit coupling, r²SCAN's mean masses were 8% off for the electrons of 12 semiconductors and 13% off for the holes of nine, which were mostly too light."}, "notes": ["A carrier's mass is the harmonic mean over directions.", "The distance to the next band is the least at one k-point, among the states within 0.1 eV of the edge.", "The remaining notes are on the crystal's structure and ground state.", "The gap in r²SCAN+rVV10 is typically 20 to 30% too narrow, by our tests."], "caution": "The crystal's structure or ground state is in some doubt; see the notes after the results.", "values": {"electron_mass_mₑ": 0.31, "electron_masses_by_direction_mₑ": {"along b": 0.23, "along [101]": 0.34, "at 21° from [10−1]": 0.4}, "electron_density_of_states_mass_mₑ": 0.31, "effective_density_of_conduction_states_at_300_K_per_cm3": 4.3e+18, "conduction_bottom_at": "Γ", "distance_to_the_next_conduction_band_eV": 1.49, "hole_mass_mₑ": 1.4, "hole_masses_by_direction_mₑ": {"at 5° from a": 0.69, "along b": 1.7, "at 5° from the normal to the ab plane": 5.3}, "hole_density_of_states_mass_mₑ": 2.6, "effective_density_of_valence_states_at_300_K_per_cm3": 1.1e+20, "valence_top_at": "Γ", "distance_to_the_next_valence_band_eV": 0.0}, "structure": {"cell": {"a": 13.149, "b": 4.179, "c": 8.967, "beta": 98.66}, "sites": [["K", "4i", 0.1644, 0, 0.1648], ["Li", "4i", 0.1814, 0, 0.5583], ["Cd", "4i", 0.4461, 0, 0.3133], ["S", "4i", 0.1309, 0, 0.815], ["S", "4i", 0.3671, 0, 0.5727]], "relaxed_in": "r²SCAN+rVV10", "starting_structure": "a calculated one from the Alexandria database"}, "ground_state": {"method": "r²SCAN+rVV10", "program": "dft", "energy_above_hull_meV_per_atom": 34, "magnetic_order": "none"}, "notes_on_the_results": {"notes": ["The remaining notes are on the crystal's structure and ground state.", "The crystal lies 34 meV per atom above another structure of this formula, one from our own calculations in space group P2/m."]}, "run_times": {"this_property": ["r²SCAN+rVV10 single point with band energies, 6 runs (10 atoms, 48 k-points): from 4 s (bands at 258 k-points) to 14 s (bands at 320 k-points) on 16 vCPUs, summing to 51 s.", "BoltzTraP2, band interpolation and Boltzmann transport (10 atoms, 5 bands, 622 irreducible k-points): 24 s on 4 vCPUs (AMD EPYC).", "Together these used 15 vCPU-minutes."]}}